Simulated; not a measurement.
{"material": "amorphous Al₀.₅Ta₀.₅O₁.₄₅N₀.₃₆ on 4H-SiC", "family": "amorphous insulators on GaN and silicon carbide", "design": {"channel": "4H-SiC", "host": "Ta", "guest": "Al", "share": 0.5, "nitrogen": 0.2}, "what": "one periodic stack of amorphous Al₀.₅Ta₀.₅O₁.₄₅N₀.₃₆ and 4H-SiC(0001), with two interfaces", "formula": "Al19Ta19C120H24N16O64Si120", "method": "Quenched from the melt with the learned potential PET-MAD, and partly relaxed in r²SCAN with the channel's inner planes held. The barriers use this stack's line-up, HSE06 edges for the channel, and dielectric-dependent PBE0 edges for the vibrating glass. The channel is two mirrored halves, whose backs are capped with hydrogen and face each other across a gap.", "check_against_measurements": {"summary": "Barriers for holes were compared with 18 photoemission values from three groups, mostly of simple oxides on GaN. A change of insulator within one group's values was 0.63 eV off, against 1.03 eV for predicting no change, but among the metal oxides alone it was hardly better than predicting no change. Barriers for electrons failed the same check (1.6 eV off, no better than no change), and oxynitrides, the interface's own dipole and the other properties are unchecked.", "properties": {"barrier for holes": {"bar": "missed, with an error in a change of 0.63 eV, where 0.5 was allowed and predicting no change gives 1.03", "least_change_taken_as_resolved": "0.65 eV"}}, "failed": {"barrier for electrons": "an error in a change of 1.63 eV, against a bar of 0.50 and 1.60 for predicting no change"}}, "known_limit": "Against 12 measured cases on GaN and SiC, ten of this method's conduction edges were within about 0.8 eV, as often high as low. MgO's was about 3 eV too low, and that of an oxide of Al and Ti 1.5 eV too high. So a change in the barrier for electrons between insulators was no better than predicting none.", "caveats": ["By our own rule, a cell is partly crystallised if its cations' strongest Bragg peak is over half a perfect crystal's. Glassy ones have 0.15 to 0.4 of it, and some lie between.", "The hybrid's gaps of these glasses can miss those of real films by about 2 eV either way. Silica's is 9.9 eV against a measured 8.9 (Afanas'ev and Stesmans, 2000), and MgO's barriers on GaN are 2.3 eV for holes and 0.1 for electrons, against a measured 1.2 and 2.8 (Supardan and colleagues, 2019)."], "against_photoemission": "This very pair wasn't compared. In the check's Al₂O₃ on 4H-SiC, the insulator's conduction edge over the channel's valence edge is 0.82 eV below one group's measured value, and the barrier for holes is 0.71 eV above one group's measured value. In the check's Al₂Hf₂O₇ on 4H-SiC, the insulator's conduction edge over the channel's valence edge is 0.24 eV below one group's measured value, and the barrier for holes is 1.01 eV above one group's measured value. Nitrogen moves the valence edge, and this design may miss by another amount.", "quench_ps": 13.8, "partly_crystallised": false, "strongest_bragg_peak_of_the_cations": 0.22, "barriers_ev": {"electrons": 0.018, "holes": 1.614}, "r2scan_gap_at_one_k_point_ev": 2.163, "largest_force_left_ev_angstrom": 0.883, "structure_from_learned_potential": {"lattice_angstrom": [[9.228, 5.328, 0.0], [-9.228, 5.328, 0.0], [0.0, 0.0, 45.183]], "sites_fractional": [["Si", 0.9994, 0.5035, 0.6068], ["Si", 0.1639, 0.8381, 0.6068], ["Si", 0.9996, 0.0018, 0.6071], ["Si", 0.1658, 0.3366, 0.6053], ["Si", 0.3314, 0.674, 0.6062], ["Si", 0.3315, 0.1689, 0.6055], ["Si", 0.4939, 0.5038, 0.6061], ["Si", 0.6619, 0.8374, 0.6064], ["Si", 0.4972, 0.0041, 0.6063], ["Si", 0.6598, 0.332, 0.6066], ["Si", 0.8196, 0.6551, 0.6103], ["Si", 0.8313, 0.1716, 0.6063], ["C", 0.1645, 0.6708, 0.5927], ["C", 0.3313, 0.0024, 0.592], ["C", 0.1643, 0.1682, 0.5921], ["C", 0.3301, 0.5056, 0.5921], ["C", 0.4972, 0.8376, 0.5921], ["C", 0.4973, 0.3374, 0.5926], ["C", 0.6632, 0.6693, 0.5937], ["C", 0.8325, 0.0035, 0.594], ["C", 0.6638, 0.1683, 0.5924], ["C", 0.8289, 0.4975, 0.5933], ["C", 0.9913, 0.8294, 0.5945], ["C", 0.9984, 0.3356, 0.5925], ["Si", 0.1663, 0.6674, 0.5509], ["Si", 0.3329, 0.0001, 0.5506], ["Si", 0.1661, 0.1665, 0.5506], ["Si", 0.3329, 0.5013, 0.5506], ["Si", 0.4992, 0.8339, 0.5506], ["Si", 0.4998, 0.3342, 0.5508], ["Si", 0.6666, 0.6672, 0.5514], ["Si", 0.8335, 0.0006, 0.5513], ["Si", 0.6663, 0.1671, 0.5507], ["Si", 0.8326, 0.4999, 0.5514], ["Si", 0.9976, 0.8317, 0.5518], ["Si", 0.9996, 0.3337, 0.5508], ["C", 0.1667, 0.5, 0.537], ["C", 0.3333, 0.8333, 0.537], ["C", 0.1667, 1.0, 0.537], ["C", 0.3333, 0.3333, 0.537], ["C", 0.5, 0.6667, 0.537], ["C", 0.5, 0.1667, 0.537], ["C", 0.6667, 0.5, 0.537], ["C", 0.8333, 0.8333, 0.537], ["C", 0.6667, 1.0, 0.537], ["C", 0.8333, 0.3333, 0.537], ["C", 0.0, 0.6667, 0.537], ["C", 0.0, 0.1667, 0.537], ["Si", 0.1667, 0.5, 0.4951], ["Si", 0.3333, 0.8333, 0.4951], ["Si", 0.1667, 1.0, 0.4951], ["Si", 0.3333, 0.3333, 0.4951], ["Si", 0.5, 0.6667, 0.4951], ["Si", 0.5, 0.1667, 0.4951], ["Si", 0.6667, 0.5, 0.4951], ["Si", 0.8333, 0.8333, 0.4951], ["Si", 0.6667, 1.0, 0.4951], ["Si", 0.8333, 0.3333, 0.4951], ["Si", 0.0, 0.6667, 0.4951], ["Si", 0.0, 0.1667, 0.4951], ["C", 0.1667, 0.6667, 0.4811], ["C", 0.3333, 0.0, 0.4811], ["C", 0.1667, 0.1667, 0.4811], ["C", 0.3333, 0.5, 0.4811], ["C", 0.5, 0.8333, 0.4811], ["C", 0.5, 0.3333, 0.4811], ["C", 0.6667, 0.6667, 0.4811], ["C", 0.8333, 0.0, 0.4811], ["C", 0.6667, 0.1667, 0.4811], ["C", 0.8333, 0.5, 0.4811], ["C", 0.0, 0.8333, 0.4811], ["C", 0.0, 0.3333, 0.4811], ["Si", 0.1667, 0.6667, 0.4393], ["Si", 0.3333, 0.0, 0.4393], ["Si", 0.1667, 0.1667, 0.4393], ["Si", 0.3333, 0.5, 0.4393], ["Si", 0.5, 0.8333, 0.4393], ["Si", 0.5, 0.3333, 0.4393], ["Si", 0.6667, 0.6667, 0.4393], ["Si", 0.8333, 0.0, 0.4393], ["Si", 0.6667, 0.1667, 0.4393], ["Si", 0.8333, 0.5, 0.4393], ["Si", 0.0, 0.8333, 0.4393], ["Si", 0.0, 0.3333, 0.4393], ["C", 1.0, 0.5, 0.4255], ["C", 0.1667, 0.8333, 0.4255], ["C", 0.0, 0.0, 0.4255], ["C", 0.1667, 0.3333, 0.4255], ["C", 0.3333, 0.6667, 0.4255], ["C", 0.3333, 0.1667, 0.4255], ["C", 0.5, 0.5, 0.4255], ["C", 0.6667, 0.8333, 0.4255], ["C", 0.5, 1.0, 0.4255], ["C", 0.6667, 0.3333, 0.4255], ["C", 0.8333, 0.6667, 0.4255], ["C", 0.8333, 0.1667, 0.4255], ["Si", 1.0, 0.5, 0.3836], ["Si", 0.1667, 0.8333, 0.3836], ["Si", 0.0, 0.0, 0.3836], ["Si", 0.1667, 0.3333, 0.3836], ["Si", 0.3333, 0.6667, 0.3836], ["Si", 0.3333, 0.1667, 0.3836], ["Si", 0.5, 0.5, 0.3836], ["Si", 0.6667, 0.8333, 0.3836], ["Si", 0.5, 1.0, 0.3836], ["Si", 0.6667, 0.3333, 0.3836], ["Si", 0.8333, 0.6667, 0.3836], ["Si", 0.8333, 0.1667, 0.3836], ["C", 0.1667, 0.6667, 0.3697], ["C", 0.3333, 0.0, 0.3697], ["C", 0.1667, 0.1667, 0.3697], ["C", 0.3333, 0.5, 0.3697], ["C", 0.5, 0.8333, 0.3697], ["C", 0.5, 0.3333, 0.3697], ["C", 0.6667, 0.6667, 0.3697], ["C", 0.8333, 0.0, 0.3697], ["C", 0.6667, 0.1667, 0.3697], ["C", 0.8333, 0.5, 0.3697], ["C", 0.0, 0.8333, 0.3697], ["C", 0.0, 0.3333, 0.3697], ["H", 0.1667, 0.6667, 0.346], ["H", 0.3333, 0.0, 0.346], ["H", 0.1667, 0.1667, 0.346], ["H", 0.3333, 0.5, 0.346], ["H", 0.5, 0.8333, 0.346], ["H", 0.5, 0.3333, 0.346], ["H", 0.6667, 0.6667, 0.346], ["H", 0.8333, 0.0, 0.346], ["H", 0.6667, 0.1667, 0.346], ["H", 0.8333, 0.5, 0.346], ["H", 0.0, 0.8333, 0.346], ["H", 0.0, 0.3333, 0.346], ["Si", 0.0045, 0.5091, 0.9987], ["Si", 0.1734, 0.8418, 1.0], ["Si", 0.0042, 0.0161, 0.9958], ["Si", 0.1688, 0.3443, 0.9997], ["Si", 0.3392, 0.6716, 0.9969], ["Si", 0.3357, 0.1735, 0.0012], ["Si", 0.507, 0.5082, 0.9988], ["Si", 0.6704, 0.8391, 0.0008], ["Si", 0.5063, 0.0085, 0.9982], ["Si", 0.6723, 0.3358, 0.0003], ["Si", 0.8361, 0.6696, 0.9998], ["Si", 0.838, 0.1725, 0.0015], ["C", 0.1731, 0.6722, 0.013], ["C", 0.3388, 0.0067, 0.0139], ["C", 0.1685, 0.1755, 0.0131], ["C", 0.3386, 0.5064, 0.0127], ["C", 0.5014, 0.8381, 0.0126], ["C", 0.5054, 0.3401, 0.0135], ["C", 0.6713, 0.6718, 0.014], ["C", 0.8374, 0.0052, 0.0137], ["C", 0.6705, 0.1703, 0.0145], ["C", 0.837, 0.5044, 0.0141], ["C", 0.0025, 0.8425, 0.0116], ["C", 0.003, 0.3415, 0.0141], ["Si", 0.1682, 0.6674, 0.055], ["Si", 0.3345, 0.0007, 0.0555], ["Si", 0.1662, 0.1677, 0.0552], ["Si", 0.3343, 0.5012, 0.0551], ["Si", 0.4993, 0.8339, 0.055], ["Si", 0.501, 0.3348, 0.0555], ["Si", 0.6675, 0.6671, 0.0557], ["Si", 0.8345, 0.0006, 0.0555], ["Si", 0.6669, 0.1669, 0.0559], ["Si", 0.8342, 0.5007, 0.0556], ["Si", 0.0001, 0.8356, 0.0546], ["Si", 0.0006, 0.3352, 0.0557], ["C", 0.1667, 0.5, 0.0695], ["C", 0.3333, 0.8333, 0.0695], ["C", 0.1667, 1.0, 0.0695], ["C", 0.3333, 0.3333, 0.0695], ["C", 0.5, 0.6667, 0.0695], ["C", 0.5, 0.1667, 0.0695], ["C", 0.6667, 0.5, 0.0695], ["C", 0.8333, 0.8333, 0.0695], ["C", 0.6667, 1.0, 0.0695], ["C", 0.8333, 0.3333, 0.0695], ["C", 0.0, 0.6667, 0.0695], ["C", 0.0, 0.1667, 0.0695], ["Si", 0.1667, 0.5, 0.1115], ["Si", 0.3333, 0.8333, 0.1115], ["Si", 0.1667, 1.0, 0.1115], ["Si", 0.3333, 0.3333, 0.1115], ["Si", 0.5, 0.6667, 0.1115], ["Si", 0.5, 0.1667, 0.1115], ["Si", 0.6667, 0.5, 0.1115], ["Si", 0.8333, 0.8333, 0.1115], ["Si", 0.6667, 1.0, 0.1115], ["Si", 0.8333, 0.3333, 0.1115], ["Si", 0.0, 0.6667, 0.1115], ["Si", 0.0, 0.1667, 0.1115], ["C", 0.1667, 0.6667, 0.1254], ["C", 0.3333, 0.0, 0.1254], ["C", 0.1667, 0.1667, 0.1254], ["C", 0.3333, 0.5, 0.1254], ["C", 0.5, 0.8333, 0.1254], ["C", 0.5, 0.3333, 0.1254], ["C", 0.6667, 0.6667, 0.1254], ["C", 0.8333, 0.0, 0.1254], ["C", 0.6667, 0.1667, 0.1254], ["C", 0.8333, 0.5, 0.1254], ["C", 0.0, 0.8333, 0.1254], ["C", 0.0, 0.3333, 0.1254], ["Si", 0.1667, 0.6667, 0.1672], ["Si", 0.3333, 0.0, 0.1672], ["Si", 0.1667, 0.1667, 0.1672], ["Si", 0.3333, 0.5, 0.1672], ["Si", 0.5, 0.8333, 0.1672], ["Si", 0.5, 0.3333, 0.1672], ["Si", 0.6667, 0.6667, 0.1672], ["Si", 0.8333, 0.0, 0.1672], ["Si", 0.6667, 0.1667, 0.1672], ["Si", 0.8333, 0.5, 0.1672], ["Si", 0.0, 0.8333, 0.1672], ["Si", 0.0, 0.3333, 0.1672], ["C", 1.0, 0.5, 0.181], ["C", 0.1667, 0.8333, 0.181], ["C", 0.0, 0.0, 0.181], ["C", 0.1667, 0.3333, 0.181], ["C", 0.3333, 0.6667, 0.181], ["C", 0.3333, 0.1667, 0.181], ["C", 0.5, 0.5, 0.181], ["C", 0.6667, 0.8333, 0.181], ["C", 0.5, 1.0, 0.181], ["C", 0.6667, 0.3333, 0.181], ["C", 0.8333, 0.6667, 0.181], ["C", 0.8333, 0.1667, 0.181], ["Si", 1.0, 0.5, 0.2229], ["Si", 0.1667, 0.8333, 0.2229], ["Si", 0.0, 0.0, 0.2229], ["Si", 0.1667, 0.3333, 0.2229], ["Si", 0.3333, 0.6667, 0.2229], ["Si", 0.3333, 0.1667, 0.2229], ["Si", 0.5, 0.5, 0.2229], ["Si", 0.6667, 0.8333, 0.2229], ["Si", 0.5, 1.0, 0.2229], ["Si", 0.6667, 0.3333, 0.2229], ["Si", 0.8333, 0.6667, 0.2229], ["Si", 0.8333, 0.1667, 0.2229], ["C", 0.1667, 0.6667, 0.2369], ["C", 0.3333, 0.0, 0.2369], ["C", 0.1667, 0.1667, 0.2369], ["C", 0.3333, 0.5, 0.2369], ["C", 0.5, 0.8333, 0.2369], ["C", 0.5, 0.3333, 0.2369], ["C", 0.6667, 0.6667, 0.2369], ["C", 0.8333, 0.0, 0.2369], ["C", 0.6667, 0.1667, 0.2369], ["C", 0.8333, 0.5, 0.2369], ["C", 0.0, 0.8333, 0.2369], ["C", 0.0, 0.3333, 0.2369], ["H", 0.1667, 0.6667, 0.2605], ["H", 0.3333, 0.0, 0.2605], ["H", 0.1667, 0.1667, 0.2605], ["H", 0.3333, 0.5, 0.2605], ["H", 0.5, 0.8333, 0.2605], ["H", 0.5, 0.3333, 0.2605], ["H", 0.6667, 0.6667, 0.2605], ["H", 0.8333, 0.0, 0.2605], ["H", 0.6667, 0.1667, 0.2605], ["H", 0.8333, 0.5, 0.2605], ["H", 0.0, 0.8333, 0.2605], ["H", 0.0, 0.3333, 0.2605], ["Al", 0.0208, 0.6942, 0.9474], ["Ta", 0.9469, 0.6495, 0.827], ["O", 0.6631, 0.83, 0.965], ["Ta", 0.5124, 0.8407, 0.6723], ["O", 0.1044, 0.3049, 0.7912], ["O", 0.3483, 0.656, 0.9597], ["N", 0.677, 0.3944, 0.8327], ["N", 0.7975, 0.6659, 0.7998], ["O", 0.0748, 0.8869, 0.6989], ["Ta", 0.9752, 0.363, 0.7775], ["O", 0.6486, 0.3931, 0.7624], ["O", 0.0022, 0.3315, 0.6966], ["O", 0.4507, 0.3848, 0.8698], ["N", 0.2423, 0.9291, 0.7537], ["O", 0.4469, 0.1202, 0.8574], ["O", 0.4744, 0.5015, 0.6421], ["Al", 0.0168, 0.2085, 0.9398], ["O", 0.83, 0.1899, 0.6429], ["O", 0.975, 0.9344, 0.7528], ["O", 0.1668, 0.3155, 0.9111], ["Al", 0.974, 0.7111, 0.7143], ["O", 0.6295, 0.9161, 0.8518], ["N", 0.131, 0.7895, 0.8093], ["Ta", 0.6523, 0.4696, 0.9398], ["Ta", 0.4262, 0.113, 0.9372], ["O", 0.453, 0.4732, 0.8037], ["O", 0.1479, 0.9838, 0.8587], ["O", 0.7282, 0.1799, 0.856], ["O", 0.9385, 0.4985, 0.797], ["N", 0.8684, 0.2292, 0.9115], ["Ta", 0.1779, 0.7169, 0.772], ["O", 0.7789, 0.6098, 0.6449], ["Ta", 0.2694, 0.4528, 0.8177], ["O", 0.0223, 0.0108, 0.6435], ["Ta", 0.3981, 0.9467, 0.7283], ["Al", 0.5577, 0.1556, 0.6721], ["O", 0.003, 0.9962, 0.806], ["N", 0.2831, 0.5348, 0.855], ["O", 0.5672, 0.739, 0.6967], ["N", 0.5043, 0.4388, 0.6988], ["O", 0.1885, 0.268, 0.8442], ["Al", 0.121, 0.5014, 0.7123], ["O", 0.5459, 0.1164, 0.7444], ["O", 0.1166, 0.5385, 0.907], ["O", 0.8472, 0.1797, 0.9651], ["O", 0.7141, 0.9332, 0.7928], ["Ta", 0.8857, 0.3468, 0.6693], ["N", 0.5233, 0.0318, 0.9603], ["Al", 0.6283, 0.6339, 0.7162], ["O", 0.3328, 0.1715, 0.9653], ["Ta", 0.63, 0.4701, 0.7988], ["O", 0.8392, 0.6492, 0.9629], ["O", 0.6429, 0.8483, 0.642], ["O", 0.6436, 0.3152, 0.6434], ["O", 0.3915, 0.5722, 0.9106], ["Ta", 0.6518, 0.0261, 0.8199], ["O", 0.1516, 0.3602, 0.9632], ["O", 0.2364, 0.5934, 0.7984], ["Ta", 0.7651, 0.0564, 0.8852], ["Ta", 0.8192, 0.8397, 0.7797], ["Ta", 0.5602, 0.7062, 0.9326], ["O", 0.0123, 0.532, 0.9625], ["O", 0.5043, 0.0125, 0.6429], ["Ta", 0.1688, 0.0433, 0.7717], ["O", 0.1819, 0.346, 0.6413], ["O", 0.2276, 0.2192, 0.6894], ["O", 0.2769, 0.5279, 0.6938], ["N", 0.5332, 0.5309, 0.9607], ["N", 0.012, 0.5124, 0.6447], ["N", 0.7572, 0.4547, 0.8988], ["O", 0.7878, 0.6301, 0.704], ["O", 0.2871, 0.0949, 0.8067], ["O", 0.2806, 0.2047, 0.7483], ["O", 0.9166, 0.0497, 0.8668], ["Al", 0.9252, 0.4287, 0.8976], ["O", 0.0086, 0.0569, 0.9604], ["Al", 0.0631, 0.0785, 0.8428], ["O", 0.6835, 0.7224, 0.7509], ["O", 0.5853, 0.0172, 0.6939], ["Al", 0.8356, 0.6568, 0.8924], ["Al", 0.8238, 0.3464, 0.8353], ["O", 0.6891, 0.6566, 0.9125], ["Ta", 0.3024, 0.9698, 0.8349], ["N", 0.6797, 0.3316, 0.9617], ["Al", 0.2888, 0.3929, 0.8802], ["Al", 0.6887, 0.4831, 0.676], ["Ta", 0.169, 0.0083, 0.6671], ["Al", 0.1734, 0.6081, 0.8695], ["O", 0.3665, 0.7832, 0.7504], ["N", 0.7168, 0.3289, 0.6943], ["N", 0.1683, 0.85, 0.6449], ["Ta", 0.3253, 0.4109, 0.6722], ["O", 0.8833, 0.726, 0.8564], ["O", 0.8147, 0.2244, 0.8058], ["N", 0.9746, 0.5025, 0.8554], ["O", 0.1167, 0.5121, 0.75], ["O", 0.3295, 0.1627, 0.6415], ["O", 0.3342, 0.6968, 0.6432], ["Al", 0.6935, 0.29, 0.7365], ["Al", 0.3748, 0.2515, 0.7142], ["O", 0.5907, 0.1602, 0.9084], ["O", 0.4848, 0.3126, 0.9185], ["Al", 0.7118, 0.1838, 0.9419], ["O", 0.0558, 0.6133, 0.6967], ["N", 0.0056, 0.7349, 0.91], ["Ta", 0.567, 0.3055, 0.8774], ["O", 0.1707, 0.8393, 0.9642], ["O", 0.6551, 0.8939, 0.9099], ["O", 0.2862, 0.9972, 0.9116], ["O", 0.0111, 0.6809, 0.7505], ["O", 0.8462, 0.2784, 0.7471], ["Al", 0.2283, 0.4986, 0.9331], ["O", 0.3913, 0.1059, 0.6956], ["Al", 0.1474, 0.8734, 0.89], ["O", 0.3272, 0.813, 0.6906], ["O", 0.4591, 0.9666, 0.811], ["O", 0.2354, 0.8002, 0.8651], ["Al", 0.1718, 0.6948, 0.6637]]}, "structure_after_r2scan": {"lattice_angstrom": [[9.228, 5.328, 0.0], [-9.228, 5.328, 0.0], [0.0, 0.0, 45.183]], "sites_fractional": [["Si", 0.9996, 0.5001, 0.6074], ["Si", 0.1646, 0.8339, 0.6069], ["Si", 0.999, 0.9972, 0.6067], ["Si", 0.1654, 0.3321, 0.6056], ["Si", 0.3322, 0.6691, 0.6061], ["Si", 0.331, 0.1652, 0.6057], ["Si", 0.494, 0.4998, 0.606], ["Si", 0.6628, 0.8331, 0.6059], ["Si", 0.498, 0.0, 0.6064], ["Si", 0.6601, 0.3288, 0.6069], ["Si", 0.8192, 0.6513, 0.6095], ["Si", 0.8317, 0.1674, 0.6061], ["C", 0.1649, 0.667, 0.5929], ["C", 0.3319, 0.9994, 0.5923], ["C", 0.164, 0.1647, 0.5922], ["C", 0.3297, 0.5011, 0.5922], ["C", 0.4976, 0.8339, 0.5921], ["C", 0.4974, 0.3338, 0.5928], ["C", 0.6628, 0.6656, 0.5933], ["C", 0.8327, 0.0001, 0.5938], ["C", 0.6643, 0.1654, 0.5927], ["C", 0.8297, 0.4942, 0.5933], ["C", 0.9919, 0.826, 0.5944], ["C", 0.9987, 0.3327, 0.5928], ["Si", 0.1662, 0.6667, 0.551], ["Si", 0.3331, 0.9996, 0.5508], ["Si", 0.1661, 0.1661, 0.5507], ["Si", 0.3327, 0.5005, 0.5506], ["Si", 0.4991, 0.8333, 0.5506], ["Si", 0.4998, 0.3335, 0.5509], ["Si", 0.6663, 0.6664, 0.5512], ["Si", 0.8336, 0.0001, 0.5511], ["Si", 0.6663, 0.1667, 0.5508], ["Si", 0.8328, 0.4989, 0.5514], ["Si", 0.9979, 0.8312, 0.5517], ["Si", 0.9997, 0.3334, 0.5509], ["C", 0.1667, 0.5, 0.537], ["C", 0.3333, 0.8333, 0.537], ["C", 0.1667, 1.0, 0.537], ["C", 0.3333, 0.3333, 0.537], ["C", 0.5, 0.6667, 0.537], ["C", 0.5, 0.1667, 0.537], ["C", 0.6667, 0.5, 0.537], ["C", 0.8333, 0.8333, 0.537], ["C", 0.6667, 1.0, 0.537], ["C", 0.8333, 0.3333, 0.537], ["C", 0.0, 0.6667, 0.537], ["C", 0.0, 0.1667, 0.537], ["Si", 0.1667, 0.5, 0.4951], ["Si", 0.3333, 0.8333, 0.4951], ["Si", 0.1667, 1.0, 0.4951], ["Si", 0.3333, 0.3333, 0.4951], ["Si", 0.5, 0.6667, 0.4951], ["Si", 0.5, 0.1667, 0.4951], ["Si", 0.6667, 0.5, 0.4951], ["Si", 0.8333, 0.8333, 0.4951], ["Si", 0.6667, 1.0, 0.4951], ["Si", 0.8333, 0.3333, 0.4951], ["Si", 0.0, 0.6667, 0.4951], ["Si", 0.0, 0.1667, 0.4951], ["C", 0.1667, 0.6667, 0.4811], ["C", 0.3333, 0.0, 0.4811], ["C", 0.1667, 0.1667, 0.4811], ["C", 0.3333, 0.5, 0.4811], ["C", 0.5, 0.8333, 0.4811], ["C", 0.5, 0.3333, 0.4811], ["C", 0.6667, 0.6667, 0.4811], ["C", 0.8333, 0.0, 0.4811], ["C", 0.6667, 0.1667, 0.4811], ["C", 0.8333, 0.5, 0.4811], ["C", 0.0, 0.8333, 0.4811], ["C", 0.0, 0.3333, 0.4811], ["Si", 0.1667, 0.6667, 0.4393], ["Si", 0.3333, 0.0, 0.4393], ["Si", 0.1667, 0.1667, 0.4393], ["Si", 0.3333, 0.5, 0.4393], ["Si", 0.5, 0.8333, 0.4393], ["Si", 0.5, 0.3333, 0.4393], ["Si", 0.6667, 0.6667, 0.4393], ["Si", 0.8333, 0.0, 0.4393], ["Si", 0.6667, 0.1667, 0.4393], ["Si", 0.8333, 0.5, 0.4393], ["Si", 0.0, 0.8333, 0.4393], ["Si", 0.0, 0.3333, 0.4393], ["C", 1.0, 0.5, 0.4255], ["C", 0.1667, 0.8333, 0.4255], ["C", 0.0, 0.0, 0.4255], ["C", 0.1667, 0.3333, 0.4255], ["C", 0.3333, 0.6667, 0.4255], ["C", 0.3333, 0.1667, 0.4255], ["C", 0.5, 0.5, 0.4255], ["C", 0.6667, 0.8333, 0.4255], ["C", 0.5, 1.0, 0.4255], ["C", 0.6667, 0.3333, 0.4255], ["C", 0.8333, 0.6667, 0.4255], ["C", 0.8333, 0.1667, 0.4255], ["Si", 1.0, 0.5, 0.3836], ["Si", 0.1667, 0.8333, 0.3836], ["Si", 0.0, 0.0, 0.3836], ["Si", 0.1667, 0.3333, 0.3836], ["Si", 0.3333, 0.6667, 0.3836], ["Si", 0.3333, 0.1667, 0.3836], ["Si", 0.5, 0.5, 0.3836], ["Si", 0.6667, 0.8333, 0.3836], ["Si", 0.5, 1.0, 0.3836], ["Si", 0.6667, 0.3333, 0.3836], ["Si", 0.8333, 0.6667, 0.3836], ["Si", 0.8333, 0.1667, 0.3836], ["C", 0.1667, 0.6667, 0.3697], ["C", 0.3333, 0.0, 0.3697], ["C", 0.1667, 0.1667, 0.3697], ["C", 0.3333, 0.5, 0.3697], ["C", 0.5, 0.8333, 0.3697], ["C", 0.5, 0.3333, 0.3697], ["C", 0.6667, 0.6667, 0.3697], ["C", 0.8333, 0.0, 0.3697], ["C", 0.6667, 0.1667, 0.3697], ["C", 0.8333, 0.5, 0.3697], ["C", 0.0, 0.8333, 0.3697], ["C", 0.0, 0.3333, 0.3697], ["H", 0.1667, 0.6667, 0.346], ["H", 0.3333, 0.0, 0.346], ["H", 0.1667, 0.1667, 0.346], ["H", 0.3333, 0.5, 0.346], ["H", 0.5, 0.8333, 0.346], ["H", 0.5, 0.3333, 0.346], ["H", 0.6667, 0.6667, 0.346], ["H", 0.8333, 0.0, 0.346], ["H", 0.6667, 0.1667, 0.346], ["H", 0.8333, 0.5, 0.346], ["H", 0.0, 0.8333, 0.346], ["H", 0.0, 0.3333, 0.346], ["Si", 0.0042, 0.5041, 0.9995], ["Si", 0.1712, 0.8365, 0.0002], ["Si", 0.0027, 0.0089, 0.9968], ["Si", 0.1669, 0.3382, 0.0007], ["Si", 0.3381, 0.6663, 0.9976], ["Si", 0.3342, 0.1679, 0.0013], ["Si", 0.5073, 0.5025, 0.9995], ["Si", 0.6697, 0.8341, 0.0014], ["Si", 0.5048, 0.0033, 0.9985], ["Si", 0.6719, 0.3311, 0.0007], ["Si", 0.8355, 0.6649, 0.0], ["Si", 0.8371, 0.1681, 0.0017], ["C", 0.1727, 0.6685, 0.0133], ["C", 0.3372, 0.0019, 0.0139], ["C", 0.1681, 0.1706, 0.0134], ["C", 0.338, 0.5014, 0.0128], ["C", 0.5011, 0.834, 0.0127], ["C", 0.5042, 0.3345, 0.0135], ["C", 0.671, 0.6679, 0.0143], ["C", 0.8362, 0.001, 0.0139], ["C", 0.6696, 0.1659, 0.0146], ["C", 0.8362, 0.5001, 0.0143], ["C", 0.0015, 0.8376, 0.012], ["C", 0.0017, 0.3369, 0.0145], ["Si", 0.1683, 0.6668, 0.0552], ["Si", 0.3342, 0.9998, 0.0556], ["Si", 0.1662, 0.1669, 0.0554], ["Si", 0.3342, 0.5003, 0.0553], ["Si", 0.4991, 0.8333, 0.0551], ["Si", 0.5008, 0.3338, 0.0556], ["Si", 0.6676, 0.6665, 0.0558], ["Si", 0.8341, 0.9998, 0.0556], ["Si", 0.6668, 0.1662, 0.0559], ["Si", 0.8339, 0.4998, 0.0558], ["Si", 0.9997, 0.8346, 0.0548], ["Si", 0.0, 0.3344, 0.0559], ["C", 0.1667, 0.5, 0.0695], ["C", 0.3333, 0.8333, 0.0695], ["C", 0.1667, 1.0, 0.0695], ["C", 0.3333, 0.3333, 0.0695], ["C", 0.5, 0.6667, 0.0695], ["C", 0.5, 0.1667, 0.0695], ["C", 0.6667, 0.5, 0.0695], ["C", 0.8333, 0.8333, 0.0695], ["C", 0.6667, 1.0, 0.0695], ["C", 0.8333, 0.3333, 0.0695], ["C", 0.0, 0.6667, 0.0695], ["C", 0.0, 0.1667, 0.0695], ["Si", 0.1667, 0.5, 0.1115], ["Si", 0.3333, 0.8333, 0.1115], ["Si", 0.1667, 1.0, 0.1115], ["Si", 0.3333, 0.3333, 0.1115], ["Si", 0.5, 0.6667, 0.1115], ["Si", 0.5, 0.1667, 0.1115], ["Si", 0.6667, 0.5, 0.1115], ["Si", 0.8333, 0.8333, 0.1115], ["Si", 0.6667, 1.0, 0.1115], ["Si", 0.8333, 0.3333, 0.1115], ["Si", 0.0, 0.6667, 0.1115], ["Si", 0.0, 0.1667, 0.1115], ["C", 0.1667, 0.6667, 0.1254], ["C", 0.3333, 0.0, 0.1254], ["C", 0.1667, 0.1667, 0.1254], ["C", 0.3333, 0.5, 0.1254], ["C", 0.5, 0.8333, 0.1254], ["C", 0.5, 0.3333, 0.1254], ["C", 0.6667, 0.6667, 0.1254], ["C", 0.8333, 0.0, 0.1254], ["C", 0.6667, 0.1667, 0.1254], ["C", 0.8333, 0.5, 0.1254], ["C", 0.0, 0.8333, 0.1254], ["C", 0.0, 0.3333, 0.1254], ["Si", 0.1667, 0.6667, 0.1672], ["Si", 0.3333, 0.0, 0.1672], ["Si", 0.1667, 0.1667, 0.1672], ["Si", 0.3333, 0.5, 0.1672], ["Si", 0.5, 0.8333, 0.1672], ["Si", 0.5, 0.3333, 0.1672], ["Si", 0.6667, 0.6667, 0.1672], ["Si", 0.8333, 0.0, 0.1672], ["Si", 0.6667, 0.1667, 0.1672], ["Si", 0.8333, 0.5, 0.1672], ["Si", 0.0, 0.8333, 0.1672], ["Si", 0.0, 0.3333, 0.1672], ["C", 1.0, 0.5, 0.181], ["C", 0.1667, 0.8333, 0.181], ["C", 0.0, 0.0, 0.181], ["C", 0.1667, 0.3333, 0.181], ["C", 0.3333, 0.6667, 0.181], ["C", 0.3333, 0.1667, 0.181], ["C", 0.5, 0.5, 0.181], ["C", 0.6667, 0.8333, 0.181], ["C", 0.5, 1.0, 0.181], ["C", 0.6667, 0.3333, 0.181], ["C", 0.8333, 0.6667, 0.181], ["C", 0.8333, 0.1667, 0.181], ["Si", 1.0, 0.5, 0.2229], ["Si", 0.1667, 0.8333, 0.2229], ["Si", 0.0, 0.0, 0.2229], ["Si", 0.1667, 0.3333, 0.2229], ["Si", 0.3333, 0.6667, 0.2229], ["Si", 0.3333, 0.1667, 0.2229], ["Si", 0.5, 0.5, 0.2229], ["Si", 0.6667, 0.8333, 0.2229], ["Si", 0.5, 1.0, 0.2229], ["Si", 0.6667, 0.3333, 0.2229], ["Si", 0.8333, 0.6667, 0.2229], ["Si", 0.8333, 0.1667, 0.2229], ["C", 0.1667, 0.6667, 0.2369], ["C", 0.3333, 0.0, 0.2369], ["C", 0.1667, 0.1667, 0.2369], ["C", 0.3333, 0.5, 0.2369], ["C", 0.5, 0.8333, 0.2369], ["C", 0.5, 0.3333, 0.2369], ["C", 0.6667, 0.6667, 0.2369], ["C", 0.8333, 0.0, 0.2369], ["C", 0.6667, 0.1667, 0.2369], ["C", 0.8333, 0.5, 0.2369], ["C", 0.0, 0.8333, 0.2369], ["C", 0.0, 0.3333, 0.2369], ["H", 0.1667, 0.6667, 0.2605], ["H", 0.3333, 0.0, 0.2605], ["H", 0.1667, 0.1667, 0.2605], ["H", 0.3333, 0.5, 0.2605], ["H", 0.5, 0.8333, 0.2605], ["H", 0.5, 0.3333, 0.2605], ["H", 0.6667, 0.6667, 0.2605], ["H", 0.8333, 0.0, 0.2605], ["H", 0.6667, 0.1667, 0.2605], ["H", 0.8333, 0.5, 0.2605], ["H", 0.0, 0.8333, 0.2605], ["H", 0.0, 0.3333, 0.2605], ["Al", 0.016, 0.6829, 0.9483], ["Ta", 0.9474, 0.6054, 0.826], ["O", 0.6626, 0.8201, 0.9653], ["Ta", 0.5194, 0.8286, 0.6721], ["O", 0.1042, 0.214, 0.7804], ["O", 0.3483, 0.6473, 0.9603], ["N", 0.6757, 0.3535, 0.8342], ["N", 0.7975, 0.6241, 0.7998], ["O", 0.0694, 0.8754, 0.6983], ["Ta", 0.0029, 0.3203, 0.7796], ["O", 0.653, 0.356, 0.7616], ["O", 0.0128, 0.3242, 0.6983], ["O", 0.4362, 0.3496, 0.8675], ["N", 0.2367, 0.9191, 0.7513], ["O", 0.4399, 0.0897, 0.8569], ["O", 0.4725, 0.4951, 0.6421], ["Al", 0.0154, 0.1933, 0.9407], ["O", 0.8336, 0.1812, 0.6431], ["O", 0.977, 0.9247, 0.7528], ["O", 0.1665, 0.2907, 0.9137], ["Al", 0.9704, 0.6965, 0.7117], ["O", 0.6491, 0.8797, 0.851], ["N", 0.1365, 0.7429, 0.808], ["Ta", 0.6465, 0.4515, 0.9391], ["Ta", 0.4167, 0.0967, 0.9369], ["O", 0.4588, 0.4268, 0.8047], ["O", 0.1444, 0.9378, 0.858], ["O", 0.7281, 0.1411, 0.8549], ["O", 0.9118, 0.4348, 0.8], ["N", 0.863, 0.2062, 0.9111], ["Ta", 0.1625, 0.7146, 0.7665], ["O", 0.7771, 0.6019, 0.6438], ["Ta", 0.2749, 0.3834, 0.8248], ["O", 0.0188, 0.0005, 0.6434], ["Ta", 0.4004, 0.9348, 0.7283], ["Al", 0.5688, 0.1417, 0.6724], ["O", 0.9831, 0.9384, 0.8079], ["N", 0.2851, 0.4908, 0.8583], ["O", 0.5711, 0.7237, 0.6966], ["N", 0.5093, 0.4203, 0.6968], ["O", 0.1608, 0.2001, 0.8406], ["Al", 0.1322, 0.4929, 0.7146], ["O", 0.5617, 0.087, 0.7454], ["O", 0.1149, 0.5134, 0.9074], ["O", 0.8442, 0.1723, 0.9653], ["O", 0.705, 0.8796, 0.7913], ["Ta", 0.8982, 0.3366, 0.67], ["N", 0.5201, 0.0242, 0.9604], ["Al", 0.6296, 0.6111, 0.7136], ["O", 0.3311, 0.1621, 0.9651], ["Ta", 0.6352, 0.428, 0.7983], ["O", 0.838, 0.642, 0.9633], ["O", 0.6491, 0.8403, 0.6417], ["O", 0.643, 0.3099, 0.6441], ["O", 0.3882, 0.5465, 0.9131], ["Ta", 0.6625, 0.9854, 0.8192], ["O", 0.1471, 0.3498, 0.9642], ["O", 0.1708, 0.4557, 0.8047], ["Ta", 0.7681, 0.0301, 0.8855], ["Ta", 0.8206, 0.7988, 0.7784], ["Ta", 0.5619, 0.693, 0.9339], ["O", 0.0141, 0.5251, 0.9633], ["O", 0.507, 0.0047, 0.643], ["Ta", 0.1613, 0.052, 0.7714], ["O", 0.1776, 0.3366, 0.642], ["O", 0.2309, 0.2046, 0.6904], ["O", 0.2852, 0.511, 0.6959], ["N", 0.5361, 0.5199, 0.9612], ["N", 0.0138, 0.5077, 0.6458], ["N", 0.7515, 0.4326, 0.8983], ["O", 0.7886, 0.6097, 0.7009], ["O", 0.2744, 0.0517, 0.8052], ["O", 0.3059, 0.1985, 0.7483], ["O", 0.9183, 0.0064, 0.872], ["Al", 0.9217, 0.4066, 0.8973], ["O", 0.0051, 0.0442, 0.9613], ["Al", 0.0406, 0.0126, 0.844], ["O", 0.6865, 0.6828, 0.7494], ["O", 0.5987, 0.0045, 0.6931], ["Al", 0.8329, 0.6344, 0.8918], ["Al", 0.831, 0.3097, 0.8331], ["O", 0.6873, 0.6422, 0.912], ["Ta", 0.3042, 0.9373, 0.8337], ["N", 0.6773, 0.3215, 0.9618], ["Al", 0.3126, 0.3869, 0.8889], ["Al", 0.69, 0.464, 0.6731], ["Ta", 0.164, 0.997, 0.6665], ["Al", 0.1727, 0.5698, 0.8691], ["O", 0.3563, 0.7656, 0.7498], ["N", 0.7283, 0.3105, 0.6946], ["N", 0.171, 0.8425, 0.6452], ["Ta", 0.3258, 0.3947, 0.672], ["O", 0.8847, 0.6849, 0.8552], ["O", 0.8445, 0.1779, 0.8079], ["N", 0.9733, 0.465, 0.8563], ["O", 0.1205, 0.5055, 0.7529], ["O", 0.3248, 0.1586, 0.6419], ["O", 0.3356, 0.6874, 0.6433], ["Al", 0.7105, 0.2621, 0.7368], ["Al", 0.3849, 0.2382, 0.7133], ["O", 0.5838, 0.1469, 0.9083], ["O", 0.4765, 0.2986, 0.9174], ["Al", 0.7057, 0.1682, 0.9418], ["O", 0.0707, 0.6086, 0.6987], ["N", 0.0016, 0.7096, 0.9101], ["Ta", 0.5642, 0.2798, 0.8761], ["O", 0.1662, 0.8316, 0.9645], ["O", 0.6408, 0.876, 0.9104], ["O", 0.2819, 0.9729, 0.9111], ["O", 0.9841, 0.6675, 0.7498], ["O", 0.8657, 0.2615, 0.7495], ["Al", 0.2239, 0.4878, 0.9355], ["O", 0.4046, 0.0949, 0.6961], ["Al", 0.1513, 0.8373, 0.8896], ["O", 0.3355, 0.8041, 0.6905], ["O", 0.4686, 0.9352, 0.8134], ["O", 0.2384, 0.764, 0.8649], ["Al", 0.1787, 0.6882, 0.6639]]}, "definitions": "The barrier for holes is the channel's valence edge less the insulator's, and that for electrons is the insulator's conduction edge less the channel's. By our own rule, the glass's valence edge passes over one filled level for every 20 anions, which in oxides usually puts it 0.2 to 0.7 eV under the highest, and with nitrogen can put it further. Its conduction edge passes over up to as many empty levels that are spread over fewer than ten atoms.", "run_times": ["r²SCAN and HSE06 on the channel's crystal (8 atoms): 8 s on 16 vCPUs (Intel Xeon).", "melt, quench and vibrations of the glass with PET-MAD, 6 runs (107 atoms): 2,196 to 2,547 s each on 4 vCPUs (AMD EPYC).", "r²SCAN relaxation of the glass in the DFT code, 6 runs (107 atoms): 166 to 390 s each on 16 vCPUs (AMD EPYC, Intel Xeon).", "levels of the glass in the DFT code, once with HSE06 and twice with dielectric-dependent PBE0, 6 runs (107 atoms): 155 to 775 s each on 16 vCPUs (AMD EPYC, Intel Xeon).", "melt and quench of the insulator on the channel with PET-MAD, 10 runs (286 atoms): 1,105 to 1,803 s each on 16 vCPUs (AMD EPYC).", "r²SCAN relaxation of the stack in the DFT code, 10 runs (382 atoms): 246 to 665 s each on 16 vCPUs (Intel Xeon)."]}